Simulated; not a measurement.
{"formula": "Sc2Ti4O9", "space_group": "Cc", "property": "band gap and magnetic moments under pressure", "method": {"name": "r²SCAN+U (U = 1.4 eV on Ti), from cells of slightly less and more volume with the shape and atoms relaxed, at 0 K", "program": "dft", "known_error": "In our tests of r²SCAN on nine mostly stiff crystals without moments, the gap's dE/d ln V was on average 1.0 eV from the measured one and its dE/dP 7 meV per GPa, though a soft crystal's error per GPa can be many times that, and those tests say nothing of a magnet's slopes."}, "notes": ["The remaining notes are on the crystal's structure and ground state.", "r²SCAN+U can choose the wrong magnetic order, or give one to a crystal that really has none.", "A U can give moments to a compound with one d electron that really has none, as it does the metal SrVO₃, and VO₂, whose ions really pair.", "With a U, an order of the d orbitals can distort a crystal far more than it really does."], "values": {"gap_slope_with_pressure_meV_per_GPa": -15.8, "gap_slope_with_log_volume_eV": 3.01, "least_direct_gap_slope_with_log_volume_eV": 2.92, "log_moment_slope_with_log_volume": 0.49, "hydrostatic_bulk_modulus_GPa": 191}, "structure": {"cell": {"a": 9.053, "b": 5.235, "c": 14.09, "beta": 90.23}, "sites": [["Sc", "4a", 0, 0.0077, 0], ["Sc", "4a", 0.004, 0.0194, 0.2896], ["Ti", "4a", 0.174, 0.4944, 0.4586], ["Ti", "4a", 0.1755, 0.4867, 0.6618], ["Ti", "4a", 0.3366, 0.0157, 0.1276], ["Ti", "4a", 0.3434, 0.0079, 0.3306], ["O", "4a", 0.0013, 0.304, 0.8917], ["O", "4a", 0.0155, 0.3446, 0.5668], ["O", "4a", 0.1548, 0.1617, 0.3977], ["O", "4a", 0.1707, 0.2142, 0.0583], ["O", "4a", 0.1935, 0.1302, 0.7285], ["O", "4a", 0.3191, 0.3338, 0.5618], ["O", "4a", 0.3305, 0.3233, 0.2274], ["O", "4a", 0.3513, 0.342, 0.8951], ["O", "4a", 0.49, 0.1353, 0.7264]], "relaxed_in": "r²SCAN+U (U = 1.4 eV on Ti)", "starting_structure": "a calculated one from the Alexandria database"}, "ground_state": {"method": "r²SCAN+U", "program": "dft", "energy_above_hull_meV_per_atom": 24, "band_gap_eV": 1.22, "magnetic_order": "antiferromagnetic"}, "notes_on_the_results": {"notes": ["With 2% less and more volume (steps of 0.02 in ln V), and the shape and atoms relaxed, in the same magnetic order, the pressure changes by +3.98 and −3.67 GPa, which is a bulk modulus of 191 GPa. Each 1% of volume changes a by 0.27%, b by 0.28% and c by 0.44%, and the angles too.", "The r²SCAN+U gap changes by −62 meV when squeezed and by +59 meV when stretched, so dE/d ln V is 3.01 eV and dE/dP is −15.8 meV per GPa.", "The least direct gap changes by −60 meV when squeezed and by +57 meV when stretched, so its dE/d ln V is 2.92 eV and its dE/dP is −15.3 meV per GPa.", "The integral of the spin density's size, which is 0.26 μB per atom, changes by −1.02% when squeezed and by +0.93% when stretched, so d ln m/d ln V is 0.49.", "The remaining notes are on the crystal's structure and ground state.", "The crystal's relaxation began in space group P-3c1 with 30 atoms in the primitive cell, and didn't keep that symmetry."]}, "run_times": {"this_property": ["r²SCAN+U relaxation in a fixed cell, 7 runs (60 atoms, 60 k-points, spin-polarised): from 4.2 min (5 steps) to 7.0 min (7 steps) on 16 vCPUs (AMD EPYC), summing to 37 min.", "r²SCAN+U single point with band energies, 3 runs (60 atoms, 60 k-points, spin-polarised): from 1.7 min (bands at 34 k-points) to 3.4 min (bands at 43 k-points) on 16 vCPUs (AMD EPYC), summing to 7.3 min.", "Together these used 12 vCPU-hours."]}}